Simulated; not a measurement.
{"material": "amorphous Si₆₂B₂₆Ge₁₂ oxide", "family": "silicate glasses and oxynitrides", "design": {"base": "Si", "second": "Ge", "second_percent": 12, "third": "B", "third_percent": 26, "fourth": null, "fourth_percent": 0, "nitrogen": 0}, "nominal_atomic_percent": {"B": 9.06, "Ge": 4.18, "O": 65.16, "Si": 21.6}, "method": "One cell of this glass, which learned potentials quenched from the melt and DFT then relaxed. One cell's values scatter about the glass's. Springs kept the hot anions from pairing. So fast a quench leaves more disorder than a real glass has, and the composition may really crystallise or unmix. VASP then calculated the cells in r²SCAN+rVV10 at one k-point, without spin. A cell counts as relaxed if no force is over 0.15 eV/Å. A learned potential proposes how the ions follow a strain or a field, and directions in which it slides are pinned. That can leave one cell's modulus a fifth too high. The moduli are Voigt's averages, an upper bound. Neighbours are counted within 1.32 times the cation's usual distance to its three nearest anions, and their means are over the cations. The mean bond length averages each kind of bond's median. The formation energy is from the elements' crystals and molecules, whose runs had their own cutoff and k-meshes, with no correction. The electrons' responses are plain r²SCAN's. The spectrum is of independent electrons on a finer mesh, with the empty bands raised by HSE06's shift. Tauc's line is fitted where α is 30,000 to 100,000 per cm, and no gap is given where it ends well below the cells' lowest transitions. The index is at 633 nm, from ε∞ in a finite field, with that spectrum's dispersion.", "check_against_measurements": {"summary": "Against measurements on dense films and bulk glasses of oxides and oxynitrides, this method's mean error, and its root-mean-square error in a change, were: density 1% low and 5% (45 cases); Young's modulus 18% low and 21% (29 cases); index 1% high and 3% (34 cases); dielectric constant κ 3% low and 37% (76 cases); Tauc gap 13% low and 23% (31 cases, and 1 with no value). Over amorphous materials of all sorts, they were 1% high and 2% for 50 bond lengths, and 1% high and 13% for 53 coordination numbers. No formation energy or thermal conductivity was compared.", "properties": {"density": {"bar": "met", "least_change_taken_as_resolved": "12%"}, "Young's modulus": {"bar": "missed, with an error in a change of 21% (23% among films), against a bar of 11% and 64% for predicting no change", "least_change_taken_as_resolved": "26%"}, "refractive index": {"bar": "missed, with an error in a change of 4.1% among films, against a bar of 3.5% and 19% for predicting no change", "least_change_taken_as_resolved": "7%"}, "dielectric constant κ": {"bar": "missed, with an error in a change of 37% (45% among films), against a bar of 15% and 90% for predicting no change", "least_change_taken_as_resolved": "45%"}, "Tauc gap": {"bar": "missed, with an error in a change of 23%, against a bar of 9% and 39% for predicting no change", "least_change_taken_as_resolved": "26%"}, "mean bond length": {"bar": "missed, with an error in a change of 2.7% among films, against a bar of 2% and 22% for predicting no change", "least_change_taken_as_resolved": "4%"}, "mean coordination number": {"bar": "missed, with an error in a change of 13% (15% among films), against a bar of 10% and 69% for predicting no change", "least_change_taken_as_resolved": "17%"}}}, "atoms_in_the_cell": {"B": 8, "Ge": 4, "O": 64, "Si": 22}, "density_g_per_cm3": 2.406, "youngs_modulus_gpa": 64.639, "mean_coordination": 3.765, "mean_bond_length_angstrom": 1.589, "formation_energy_ev_per_atom": -2.698, "bulk_modulus_gpa": 37.038, "shear_modulus_gpa": 26.729, "failures": [], "structure_from_the_learned_potential": {"cubic_cell_side_angstrom": 11.191, "positions_angstrom": {"B": [[7.953, 11.068, 2.965], [2.335, 9.317, 0.556], [1.006, 5.083, 3.269], [1.249, 10.902, 10.176], [6.514, 10.603, 6.986], [1.982, 2.909, 4.292], [0.159, 5.365, 8.968], [5.511, 8.263, 10.55]], "Ge": [[10.409, 10.725, 7.916], [10.719, 1.899, 4.608], [5.073, 1.562, 1.35], [1.14, 6.897, 1.481]], "O": [[0.724, 2.267, 0.896], [3.325, 8.465, 6.31], [7.472, 10.7, 6.002], [10.871, 4.777, 2.92], [4.666, 9.188, 9.914], [10.367, 5.194, 9.885], [10.981, 1.207, 3.043], [9.902, 8.407, 4.958], [1.439, 6.384, 3.124], [0.279, 11.03, 9.243], [7.303, 2.467, 8.939], [5.14, 1.914, 5.494], [0.386, 7.608, 6.779], [9.67, 3.284, 4.691], [7.74, 0.951, 3.78], [2.229, 3.44, 10.313], [7.73, 4.551, 2.202], [9.252, 0.84, 8.056], [6.676, 0.026, 8.187], [5.539, 4.505, 9.38], [9.22, 2.466, 1.558], [8.562, 5.547, 4.377], [8.75, 7.613, 2.539], [3.383, 10.132, 0.907], [2.345, 5.985, 6.33], [8.579, 6.601, 11.146], [5.396, 9.884, 6.741], [4.157, 6.52, 8.125], [7.967, 5.115, 8.777], [1.069, 2.418, 5.212], [6.447, 2.6, 1.133], [6.449, 3.886, 4.401], [7.64, 2.127, 6.081], [0.228, 10.23, 6.517], [5.046, 0.897, 2.971], [5.0, 6.576, 5.7], [5.382, 0.343, 0.136], [7.343, 7.938, 4.867], [8.134, 0.276, 10.313], [1.412, 5.749, 9.354], [8.456, 9.947, 3.52], [9.782, 0.714, 5.453], [8.89, 9.167, 0.323], [8.268, 3.988, 10.975], [6.128, 6.282, 3.4], [11.177, 5.168, 7.643], [3.481, 2.219, 1.027], [1.88, 4.125, 3.687], [5.853, 8.826, 0.588], [1.458, 5.341, 0.756], [1.39, 9.708, 10.845], [11.098, 5.548, 5.223], [9.559, 9.16, 7.648], [7.746, 11.18, 1.634], [2.079, 0.774, 10.434], [3.664, 5.714, 10.599], [6.224, 3.963, 7.018], [3.733, 10.929, 4.993], [10.823, 7.548, 0.983], [3.054, 2.157, 3.986], [2.34, 8.091, 1.132], [4.968, 8.737, 4.288], [10.226, 0.219, 0.731], [5.842, 7.042, 10.095]], "Si": [[4.807, 5.943, 9.484], [7.19, 5.075, 3.602], [7.836, 0.937, 8.872], [6.814, 3.969, 8.534], [2.144, 2.145, 0.096], [2.212, 5.037, 10.564], [6.329, 2.999, 5.735], [4.8, 10.048, 0.144], [5.838, 7.388, 4.556], [9.998, 4.812, 4.305], [8.169, 0.804, 5.351], [10.584, 1.596, 1.524], [0.726, 6.065, 6.503], [8.781, 5.292, 10.191], [4.243, 1.153, 4.364], [9.219, 7.711, 0.965], [8.753, 10.766, 0.427], [10.585, 8.801, 6.38], [8.607, 8.411, 3.969], [3.684, 6.891, 6.626], [4.323, 9.532, 5.574], [7.891, 3.321, 1.187]]}}, "structure_relaxed_by_dft": {"cubic_cell_side_angstrom": 11.169, "positions_angstrom": {"B": [[7.935, 11.05, 2.957], [2.332, 9.301, 0.556], [0.994, 5.085, 3.275], [1.248, 10.887, 10.15], [6.496, 10.569, 6.97], [1.978, 2.908, 4.288], [0.166, 5.35, 8.966], [5.528, 8.255, 10.524]], "Ge": [[10.388, 10.705, 7.901], [10.701, 1.894, 4.602], [5.069, 1.561, 1.35], [1.139, 6.888, 1.491]], "O": [[0.724, 2.263, 0.874], [3.299, 8.437, 6.297], [7.453, 10.675, 5.986], [10.835, 4.781, 2.906], [4.675, 9.179, 9.885], [10.35, 5.175, 9.878], [10.99, 1.212, 3.037], [9.884, 8.378, 4.952], [1.419, 6.393, 3.142], [0.264, 11.039, 9.231], [7.279, 2.462, 8.917], [5.126, 1.902, 5.479], [0.379, 7.573, 6.78], [9.633, 3.269, 4.661], [7.725, 0.958, 3.772], [2.239, 3.445, 10.284], [7.741, 4.554, 2.197], [9.226, 0.843, 8.026], [6.657, 0.015, 8.173], [5.53, 4.496, 9.374], [9.206, 2.455, 1.561], [8.532, 5.545, 4.386], [8.731, 7.594, 2.534], [3.39, 10.116, 0.898], [2.344, 5.952, 6.314], [8.555, 6.581, 11.125], [5.377, 9.848, 6.718], [4.151, 6.506, 8.117], [7.956, 5.109, 8.747], [1.065, 2.423, 5.219], [6.434, 2.611, 1.15], [6.431, 3.876, 4.381], [7.623, 2.125, 6.074], [0.234, 10.2, 6.508], [5.028, 0.867, 2.959], [4.996, 6.566, 5.693], [5.383, 0.362, 0.114], [7.318, 7.933, 4.849], [8.122, 0.274, 10.288], [1.413, 5.758, 9.357], [8.459, 9.937, 3.514], [9.769, 0.702, 5.445], [8.868, 9.142, 0.312], [8.249, 3.969, 10.943], [6.106, 6.274, 3.376], [0.002, 5.132, 7.639], [3.478, 2.221, 1.027], [1.867, 4.122, 3.681], [5.869, 8.832, 0.588], [1.465, 5.328, 0.776], [1.386, 9.688, 10.816], [11.076, 5.513, 5.216], [9.533, 9.138, 7.641], [7.718, 11.156, 1.625], [2.09, 0.775, 10.402], [3.668, 5.724, 10.599], [6.197, 3.961, 6.999], [3.703, 10.904, 4.983], [10.803, 7.531, 0.973], [3.042, 2.148, 3.97], [2.339, 8.082, 1.15], [4.937, 8.717, 4.267], [10.204, 0.207, 0.745], [5.853, 7.03, 10.075]], "Si": [[4.805, 5.937, 9.478], [7.172, 5.07, 3.59], [7.814, 0.935, 8.85], [6.796, 3.964, 8.512], [2.148, 2.146, 0.084], [2.219, 5.038, 10.557], [6.31, 2.991, 5.717], [4.805, 10.042, 0.133], [5.818, 7.376, 4.535], [9.964, 4.802, 4.293], [8.155, 0.801, 5.344], [10.573, 1.59, 1.521], [0.726, 6.033, 6.493], [8.765, 5.278, 10.168], [4.224, 1.143, 4.352], [9.199, 7.69, 0.961], [8.732, 10.74, 0.424], [10.562, 8.77, 6.376], [8.592, 8.4, 3.96], [3.674, 6.867, 6.617], [4.294, 9.508, 5.56], [7.886, 3.318, 1.188]]}}, "run_times": ["melt and quench on the learned potential PET-MAD-S 1.6 (with VASP's single points, to correct its pressure), 6 runs (98 to 103 atoms): 5,301 to 8,058 s each on 4 vCPUs (AMD EPYC).", "r²SCAN+rVV10 relaxation in VASP, 6 runs (98 to 103 atoms): 464 to 1,131 s each on 16 vCPUs (AMD EPYC, Intel Xeon).", "r²SCAN response to a field in VASP, 4 runs (98 to 103 atoms): 1,162 to 1,714 s each on 16 vCPUs (AMD EPYC, Intel Xeon).", "r²SCAN+rVV10 force constants in VASP, 4 runs (98 to 103 atoms): 1,016 to 1,979 s each on 16 vCPUs (AMD EPYC, Intel Xeon).", "r²SCAN+rVV10 elastic constants in VASP, 6 runs (98 to 103 atoms): 1,697 to 2,116 s each on 16 vCPUs (AMD EPYC).", "HSE06 levels in VASP, 4 runs (98 to 103 atoms): 169 to 249 s each on 16 vCPUs (AMD EPYC).", "r²SCAN optical spectrum in VASP, 4 runs (98 to 103 atoms): 514 to 1,109 s each on 16 vCPUs (AMD EPYC).", "r²SCAN response to a field in VASP (again, by damped steps, as the Born charges had missed their sum rule) (100 atoms): 3,367 s on 16 vCPUs (AMD EPYC)."]}